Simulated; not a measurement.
{"formula": "SiI3", "space_group": "R-3", "property": "electric field gradients and quadrupole couplings", "method": {"name": "r²SCAN+rVV10", "program": "dft", "known_error": "In our tests on 74 crystals, 83 quadrupole couplings of various elements lay typically 10% from the measured ones, and within 25% four times in five, though small ones can be far off."}, "notes": ["The gradients are for atoms at rest. Vzz is the tensor's principal value of largest size. A coupling is the size of eQVzz/h, for the isotope's tabulated quadrupole moment Q (Stone, IAEA, INDC(NDS)-0833, 2021).", "Spin–orbit coupling is left out, which can move the gradients at and beside I. In our tests it moved some heavy elements' by next to nothing, and Bi's in Bi₂Se₃ by over half.", "The remaining notes are on the crystal's structure and ground state.", "In a crystal of molecules, the gap in r²SCAN+rVV10 was typically 35 to 45% narrower than by G₀W₀ in our tests.", "With spin–orbit coupling a gap in r²SCAN+rVV10 is usually too narrow, so it needn't be nearer the real one than the gap without."], "structure": {"cell": {"a": 7.158, "c": 22.121}, "sites": [["Si", "6c", 0, 0, 0.0528], ["I", "18f", 0.0057, 0.3286, 0.086]], "relaxed_in": "r²SCAN+rVV10", "starting_structure": "a measured one from the Crystallography Open Database"}, "values": {"sites": {"Si": {"Vzz_1e21_V_per_m2": -3.41, "asymmetry": 0.0}, "I": {"Vzz_1e21_V_per_m2": 75.5, "asymmetry": 0.02, "Vzz_axis": "towards a neighbouring Si", "isotope": "127I", "quadrupole_coupling_size_MHz": 1256, "highest_NQR_line_MHz": 377}}}, "ground_state": {"method": "r²SCAN+rVV10", "program": "dft", "energy_above_hull_meV_per_atom": 0, "magnetic_order": "none"}, "notes_on_the_results": {"notes": ["Among the atoms of I, Vzz lies along 3 different directions.", "By Löwdin's projections, I's p orbital along the axis of Vzz holds 1.34 electrons, and the two across it 1.90 each on average. These counts move charge from anions to cations, so they compare only between sites with like neighbours, and to about 0.03 electron. In our tests such counts followed large changes of a gradient, but not always those of about 10%."]}, "run_times": {"this_property": ["r²SCAN+rVV10 single point with electric field gradients (8 atoms, 128 k-points): 14 s on 4 vCPUs (AMD EPYC).", "r²SCAN+rVV10 single point (8 atoms, 128 k-points): 30 s on 4 vCPUs (AMD EPYC).", "Together these used 2.9 vCPU-minutes."]}}